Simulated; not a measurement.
{"formula": "InAlTe3", "space_group": "Cc", "property": "point defect", "of": {"defect": "Te on Al's site"}, "method": {"name": "HSE06 supercell at one k-point, with the atoms held where r²SCAN+rVV10 left them after a search in PBEsol, and corrected for its size", "program": "VASP 6.6.1, with our DFT code for the band gap and the permittivities, and pydefect 0.10.1 for the correction", "known_error": "This sort of defect wasn't checked systematically, but donors' levels deeper than 0.1 eV were 0.3 eV from measured ones on average, and anion vacancies' 0.5 eV; it binds localised holes less deeply than our study in r²SCAN, by up to 2 eV in the widest gaps."}, "notes": ["Charges from +3 to −3 were calculated, in a supercell of 50 atoms whose images lie 11.8 Å apart. There, at one mean-value k-point, away from Γ, VASP relaxed 28 defect structures with PBEsol, and then, with r²SCAN+rVV10, the best at each charge that the defect held. A relaxation stops, often at its first step in the second functional, once it is predicted to gain under 4 meV more in the first or 8 meV in the second, and that gain is counted. One that runs out of steps may have up to 50 meV left. The size correction (after Kumagai and Oba) uses a static permittivity of 10.4 to 13.3 by axis.", "Only the nearest neighbours are listed, so longer bonds may be left out.", "The remaining notes are on the crystal's structure and ground state.", "The gap in r²SCAN+rVV10 is typically 20 to 30% too narrow, by our tests.", "With spin–orbit coupling a gap in r²SCAN+rVV10 is usually too narrow, so it needn't be nearer the real one than the gap without."], "caution": "Some of these results are doubtful; see the notes after them.", "structure": {"cell": {"a": 7.405, "b": 13.027, "c": 7.349, "beta": 106.73}, "sites": [["In", "4a", 0, 0.2481, 0], ["Al", "4a", 0.0296, 0.4167, 0.5079], ["Te", "4a", 0.3629, 0.0712, 0.6335], ["Te", "4a", 0.3873, 0.4259, 0.6466], ["Te", "4a", 0.4001, 0.2603, 0.0996]], "relaxed_in": "r²SCAN+rVV10", "starting_structure": "a calculated one, made by putting other elements into a structure from the Materials Project or the Crystallography Open Database and relaxing it with the learned potential PET-OMat"}, "values": {"host_band_gap_eV": 1.6, "stable_charges": [1, 0, -1, -3], "transition_levels": [{"charges": "+1/0", "above_valence_band_eV": 0.37, "below_conduction_band_eV": 1.24}, {"charges": "0/-1", "above_valence_band_eV": 0.6, "below_conduction_band_eV": 1.01}, {"charges": "-1/-3", "above_valence_band_eV": 1.54, "below_conduction_band_eV": 0.07}]}, "ground_state": {"method": "r²SCAN+rVV10", "program": "our DFT code", "energy_above_hull_meV_per_atom": 0, "magnetic_order": "none"}, "notes_on_the_results": {"notes": ["VASP then ran HSE06 on six of the defect's structures and on the perfect cell, with the atoms held. Those are the states that were stable in r²SCAN or might become so, and the hybrid hasn't tested any other charge. The valence-band top is the perfect cell's highest level, moved by r²SCAN's step from its k-point to the true top, and the gap of 1.6 eV is HSE06's by our DFT code. These values leave out spin–orbit coupling, which narrows the ground state's gap by 0.14 eV.", "As the Fermi level rises through the gap, the defect's charge goes from +1 to 0, then −1, then −3. (+1/0) lies 0.37 eV above the valence-band top and 1.24 eV below the conduction-band bottom. (0/−1) lies 0.60 eV above the valence-band top and 1.01 eV below the conduction-band bottom. (−1/−3) lies 1.54 eV above the valence-band top and 0.07 eV below the conduction-band bottom. It takes more than one electron at once (negative U), and there the charge −2 lies 0.13 eV higher.", "Counting from the valence-band top, the study from r²SCAN+rVV10's energies, in the same gap, has (+1/0) unsettled at 0.34 eV; (0/−1) at 0.72 eV; (−1/−3) at 1.46 eV. That study's energy at a charge of 0 isn't plain r²SCAN's, whose self-interaction tends to spread a carrier. The trapped hole's energy is taken from its orbital, as calculated in the same structure without that carrier.", "At a charge of +1, it has 4 Te at 2.75 to 3.09 Å, where Al had 4 Te at 2.55 to 2.68 Å, and lies 0.3 Å off the site, and one Te atom has moved 0.7 Å away from the defect's site. At a charge of 0, with one unpaired electron and 73% of the atoms' spin on two Te, it has 3 Te at 2.78 to 3.01 Å, where Al had 4 Te at 2.55 to 2.68 Å (of which 1 Te is now 3.42 Å away), and lies 0.6 Å off the site. At a charge of −1, it has 3 Te at 2.82 to 3.01 Å, where Al had 4 Te at 2.55 to 2.68 Å (of which 1 Te is now 3.78 Å away), and lies 0.9 Å off the site. At a charge of −3, it has 3 Te at 2.83 to 3.34 Å and 1 In at 2.91 Å, where Al had 4 Te at 2.55 to 2.68 Å (of which 2 Te are now 3.63 to 3.78 Å away), and lies 1.5 Å off the site, and 2 Te atoms have moved 0.8 to 0.9 Å away from the defect's site.", "With self-interaction taken out, the study in r²SCAN traps a hole 0.72 eV from the valence-band top, at a charge of 0. Methods can differ by half an eV or more on such a carrier, even on one structure.", "That near the conduction-band bottom, and at so high a charge, (−1/−3) may not lie in the gap at all, given the error of the correction for the cell's size.", "The charge 0 is stable by only 0.11 eV, which is within this method's error, so it may not be stable at all."]}, "run_times": {"this_property": ["Our DFT code, r²SCAN single point, 2 runs (10 atoms): 8 s (3×3×3 k-mesh) and 29 s (5×5×5 k-mesh) on 4 vCPUs (Intel Xeon 6975P-C).", "Our DFT code, r²SCAN single point with band energies, 2 runs (10 atoms, 3×3×3 k-mesh): 10 s (bands at 26 k-points) and 93 s (bands at 79 k-points) on 4 vCPUs (AMD EPYC).", "Our DFT code, r²SCAN single point with band energies (10 atoms, 3×3×3 k-mesh, bands at 17 k-points): 6 s on 16 vCPUs (Intel Xeon).", "Our DFT code, HSE06 single point with band energies (10 atoms, 45 k-points, bands at 4 k-points): 2.6 min on 16 vCPUs (AMD EPYC).", "Our DFT code, r²SCAN single point with band energies (10 atoms, 4×4×4 k-mesh, bands at 4 k-points): 19 s on 4 vCPUs (AMD EPYC).", "Our DFT code, r²SCAN DFPT Γ-point phonons, permittivity and Born charges with their ground state (10 atoms, 45 k-points, 5×5×5 k-mesh for the density and further k-points of its own for the field's response): 2.6 min on 16 vCPUs (AMD EPYC).", "pydefect, finite-size charge corrections, 38 runs: 2 to 4 s each on 4 vCPUs (AMD EPYC), summing to 2.0 min.", "Its runs, timed or not, include those on the perfect crystal, and the semilocal search for the defect's structures."]}}